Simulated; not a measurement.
{"formula": "InSbSe3", "space_group": "Cmc2_1", "property": "piezoelectric response", "method": {"name": "r²SCAN+rVV10, from the Berry phases and stresses of strained cells, the Born charges and the vibrations at Γ, at 0 K, with the response to a field in r²SCAN", "program": "dft", "known_error": "In our tests of r²SCAN on three crystals like wurtzite, d₃₃ was 2 to 20% from the measured one, and a soft crystal's coefficients, or those whose electrons' and atoms' parts largely cancel, can be much further off."}, "notes": ["The coefficients are the independent ones of one domain, in Voigt's notation, with x along a and y in the plane of a and b. e is for a held strain, and d for a free crystal.", "The values leave out spin–orbit coupling."], "caution": "Some of these results are doubtful; see the notes after them.", "structure": {"cell": {"a": 3.953, "b": 19.818, "c": 6.822}, "sites": [["In", "4a", 0, 0.1587, 0], ["Sb", "4a", 0, 0.3515, 0.0042], ["Se", "4a", 0, 0.0749, 0.6716], ["Se", "4a", 0, 0.2541, 0.3499], ["Se", "4a", 0, 0.4169, 0.6603]], "relaxed_in": "r²SCAN+rVV10", "starting_structure": "a calculated one from the Alexandria database"}, "values": {"largest_longitudinal_e_C_per_m2": null, "largest_longitudinal_d_pC_per_N": null, "largest_shear_d_pC_per_N": null, "size_of_hydrostatic_d_pC_per_N": null, "largest_longitudinal_g_mV_m_per_N": null, "largest_thickness_coupling_k2_percent": null, "largest_shear_thickness_coupling_k2_percent": null, "largest_clamped_film_e31f_C_per_m2": null, "largest_harvesting_figure_GPa": null, "e_C_per_m2": null, "d_pC_per_N": null}, "ground_state": {"method": "r²SCAN+rVV10", "program": "dft", "energy_above_hull_meV_per_atom": 22, "magnetic_order": "none"}, "notes_on_the_results": {"notes": ["No reliable coefficients were found. With the atoms free, the lowest eigenvalue of the elastic constants, which counts a shear's constant twice, is −12.5 GPa, and still −5.3 GPa with the vibrations and strains stiffened by their likely error, so in this method the structure is mechanically unstable. The lowest eigenvalue belongs to the strain ε₄, with x along a and y in the plane of a and b. What the strained cells gave in r²SCAN+rVV10 follows. Those numbers are for a cell that is held in this shape, and don't count as results. Elastic constants, with the atoms free and no field: C₁₁ = 96.3, C₁₂ = 20.6, C₁₃ = 34.5, C₂₂ = 41.0, C₂₃ = 7.9, C₃₃ = 73.1, C₄₄ = −6.2, C₅₅ = 28.2 and C₆₆ = 17.7 GPa. Piezoelectric stress coefficients, with x along a and y in the plane of a and b: e₁₅ = 0.03, e₂₄ = 0.04, e₃₁ = −0.03, e₃₂ = −0.25 and e₃₃ = −0.30 C/m².", "The remaining notes are on the crystal's structure and ground state.", "The crystal lies 22 meV per atom above another structure of this formula, one from the Materials Project in space group Pnma.", "In r²SCAN+rVV10, a gap as narrow as this crystal's is often half the real one, or less."]}, "run_times": {"this_property": ["r²SCAN+rVV10 finite-difference Γ-point phonons with their ground state (10 atoms, 135 k-points): 2.5 min on 16 vCPUs (AMD EPYC).", "r²SCAN DFPT permittivity and Born charges with their ground state (10 atoms, 135 k-points, further k-points of its own for the field's response): 67 s on 16 vCPUs (AMD EPYC).", "r²SCAN+rVV10 single point with Berry-phase polarisation, 7 runs (10 atoms, 405 k-points): 78 s to 2.3 min each on 16 vCPUs (AMD EPYC), summing to 13 min.", "Together these used 4.5 vCPU-hours."]}}